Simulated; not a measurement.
{"formula": "AgPbBiBr6", "space_group": "P-31c", "property": "orbital make-up of the electronic states", "method": {"name": "r²SCAN+rVV10, with Löwdin's projections of the states", "program": "our DFT code", "known_error": "In our tests on 61 crystals, our DFT code and VASP agreed within 0.05 eV on a centre and 1 point on a share nine times in ten, but another choice of orbitals often changes a share by 10 to 60% of itself, and typically moves a centre by 0.1 eV, or by 0.3 for an early metal's d and 0.7 for a metal's p."}, "notes": ["Our DFT code projects the states on free atoms' orbitals, made orthogonal by Löwdin's method, and our own script averages over energy, so counts and shares are approximate.", "A shell's centre is the mean energy of the middle 80% of its filled states, over all its element's atoms, and its marks are the means around their 10% and 90% points. Its count includes its share of the bonds, so a formally empty shell has one too.", "Energies are from the valence-band top, and states are counted down to −12 eV, or −17 for Pb 6s, Pb 6p, Bi 6s, Bi 6p and Br 4p. A shell may have gaps between its marks, so its centre is a mean and needn't be a level. Weight in a distant band can pull a mark far out, and the centre too.", "The shares of the highest filled and the lowest empty state are means over any states that are degenerate with them. Those within 0.3 eV can differ, since a flatter band nearby can outweigh that state.", "The rest of the states lies in shells that aren't named, such as most elements' outer s, or in no orbital, as between the atoms. Most metals' empty p shells aren't projected on, so their neighbours' counts and shares take in part of that weight.", "These states are calculated without spin–orbit coupling, which would split Bi 6p, Br 4p and Pb 6p.", "The remaining notes are on the crystal's structure and ground state.", "r²SCAN+rVV10 puts Cu's and Ag's filled d levels too high, so such a compound's gap is typically 1 to 2 eV too narrow, and can close.", "With spin–orbit coupling a gap in r²SCAN+rVV10 is usually too narrow, so it needn't be nearer the real one than the gap without."], "structure": {"cell": {"a": 7.204, "c": 13.144}, "sites": [["Ag", "2c", "1/3", "2/3", 0.25], ["Pb", "2b", 0, 0, 0], ["Bi", "2d", "2/3", "1/3", 0.25], ["Br", "12i", 0.0028, 0.3527, 0.1256]], "relaxed_in": "r²SCAN+rVV10", "starting_structure": "a calculated one from the Alexandria database"}, "values": {"filled_shells": {"Ag 4d": {"electrons_per_atom": 9.9, "centre_eV": -2.04, "lower_mark_eV": -3.3, "upper_mark_eV": -0.4}, "Pb 6s": {"electrons_per_atom": 2.0, "centre_eV": -7.02, "lower_mark_eV": -8.3, "upper_mark_eV": -1.5}, "Pb 6p": {"electrons_per_atom": 1.3, "centre_eV": null, "lower_mark_eV": null, "upper_mark_eV": -1.4}, "Bi 6s": {"electrons_per_atom": 2.0, "centre_eV": -10.06, "lower_mark_eV": -13.2, "upper_mark_eV": -3.6}, "Bi 6p": {"electrons_per_atom": 2.0, "centre_eV": null, "lower_mark_eV": null, "upper_mark_eV": -2.6}, "Br 4p": {"electrons_per_atom": 5.4, "centre_eV": -2.22, "lower_mark_eV": -3.9, "upper_mark_eV": -0.8}}, "shares_within_0.3_eV_of_the_valence_band_top_percent": {"Br 4p": 58, "Ag 4d": 36, "Pb 6s": 3, "Pb 6p": 1, "Bi 6p": 1, "the rest": 1}, "shares_within_0.3_eV_of_the_conduction_band_bottom_percent": {"Bi 6p": 40, "Pb 6p": 32, "Br 4p": 15, "the rest": 12}, "shares_of_the_highest_filled_state_percent": {"Br 4p": 61, "Ag 4d": 32, "Pb 6s": 6, "Bi 6p": 1, "the rest": 1}, "shares_of_the_lowest_empty_state_percent": {"Bi 6p": 41, "Pb 6p": 37, "Br 4p": 12, "the rest": 10}}, "ground_state": {"method": "r²SCAN+rVV10", "program": "our DFT code", "energy_above_hull_meV_per_atom": 25, "magnetic_order": "none"}, "notes_on_the_results": {"notes": ["Part of Pb 6p lies far down, among the s bands, which pull its lower mark down to −14.5 eV, and can pull its centre too, which comes out at −4.39 eV, so neither is given as a value.", "Part of Bi 6p lies far down, among the s bands, which pull its lower mark down to −13.1 eV, and can pull its centre too, which comes out at −4.59 eV, so neither is given as a value."]}, "run_times": {"this_property": ["Our DFT code, r²SCAN+rVV10 single point with density of states (18 atoms, 48 k-points, 405-point k-mesh for the density of states): 33 s on 16 vCPUs (Intel Xeon)."]}}